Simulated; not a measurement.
{"formula": "InF3", "space_group": "R-3c", "property": "surface energy and band edges", "of": {"face": "(0 1 -1 2)", "termination": "half a plane of F, with F at 1.42 Å and In at 1.94 Å beneath it as cut"}, "method": {"name": "r²SCAN on a slab, with HSE06 for the band edges that are marked so", "program": "dft", "known_error": "In our tests on ten faces, ionisation energies were on average 0.4 eV off in HSE06 and 0.8 in r²SCAN, and up to 1.1 and 1.7 too low (MgO), and seven faces' affinities 0.3 and 0.4 eV off on average, and up to 0.9 and 1.2; the surface energy is untested."}, "notes": ["The band edges are the crystal's own, and leave out the face's states in the gap.", "The cut leaves half of one plane on each side, and a face that ends in a whole plane can have very different values.", "The cut breaks 6.6 In–F (2.08 Å) bonds per nm², for the two new faces together.", "The slab is bare and stoichiometric. A learned potential (PET-OMat) chose its cut and starting positions, from which r²SCAN relaxed it, with its middle held. A reconstruction may have been missed.", "The remaining notes are on the crystal's structure and ground state.", "The gap of a halide in r²SCAN is typically 25 to 35% too narrow, by our tests."], "values": {"surface_energy_J_per_m2": 0.78, "ionisation_energy_eV": 11.44, "electron_affinity_eV": 6.31, "ionisation_energy_hse06_eV": 12.49, "electron_affinity_hse06_eV": 6.03, "gap_at_face_eV": 3.31, "filled_surface_states_above_valence_top_eV": 1.83, "tensile_surface_stress_averaged_over_directions_N_per_m": 0.2, "outer_atoms_move_out_from_slab_middle_A": {"F": -0.09}}, "structure": {"cell": {"a": 5.294, "c": 14.604}, "sites": [["In", "6b", 0, 0, 0], ["F", "18e", 0.3667, 0, 0.25]], "relaxed_in": "r²SCAN", "starting_structure": "a measured one from the Crystallography Open Database", "slab": {"atoms": 40, "thickness_A": 19.4, "surface_cell": {"a": 5.29, "b": 5.75, "gamma": 90.0}}}, "ground_state": {"method": "r²SCAN", "program": "dft", "energy_above_hull_meV_per_atom": 0, "magnetic_order": "none"}, "run_times": {"this_property": ["The learned potential PET-OMat, first guess at the structure, which DFT may not use (8 atoms): 10 s on 4 vCPUs (AMD EPYC).", "The learned potential PET-OMat, screening and relaxations of candidate slabs, 3 runs (at most 128 atoms): from 68 s (1 face) to 8.2 min (13 faces) on 16 vCPUs (Intel Xeon), summing to 11 min.", "r²SCAN relaxation in a fixed cell, 7 runs (cell with vacuum): from 13 s (24 atoms, 12 k-points, 7 steps) to 2.3 min (128 atoms, 4 k-points, 7 steps) on 16 vCPUs (AMD EPYC), summing to 6.3 min.", "r²SCAN single point, 8 runs (cell with vacuum): from 9 s (24 atoms, 16 k-points) to 65 s (128 atoms, 6 k-points) on 16 vCPUs (AMD EPYC), summing to 3.8 min.", "r²SCAN single point, 5 runs: from 8 s (8 atoms, 112 k-points) to 43 s (48 atoms, 6 k-points, cell with vacuum) on 4 vCPUs (AMD EPYC), summing to 1.8 min.", "r²SCAN single point with band energies, 3 runs (cell with vacuum): from 39 s (40 atoms, 16 k-points, bands at 38 k-points) to 1.8 min (128 atoms, 6 k-points, bands at 14 k-points) on 16 vCPUs (AMD EPYC), summing to 4.3 min.", "r²SCAN single point with band energies, 2 runs (8 atoms, bands at 1 k-point): 5 s (50 k-points) and 5 s (4×4×4 k-mesh) on 4 vCPUs (AMD EPYC).", "HSE06 single point with band energies (8 atoms, 50 k-points, bands at 2 k-points): 10 s on 16 vCPUs (AMD EPYC).", "HSE06 single point (80 atoms, 4 k-points, cell with vacuum): 1.9 h on 32 vCPUs (AMD EPYC).", "HSE06 single point, 2 runs (cell with vacuum): 4.1 min (24 atoms, 9 k-points) and 8.4 min (48 atoms, 6 k-points) on 16 vCPUs (AMD EPYC).", "Together these used 73 vCPU-hours.", "These runs were for 4 cuts of its faces together."]}}